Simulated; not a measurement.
{"formula": "Sr6ZrO8", "space_group": "Fm-3m", "property": "point defect", "of": {"defect": "interstitial O"}, "method": {"name": "HSE06 supercell at one k-point, with the atoms held where r²SCAN left them after a search in PBEsol, and corrected for its size", "program": "VASP 6.6.1, with our DFT code for the band gap and the permittivities, and pydefect 0.10.1 for the correction", "known_error": "This sort of defect wasn't checked systematically, but donors' levels deeper than 0.1 eV were 0.3 eV from measured ones on average, and anion vacancies' 0.5 eV."}, "notes": ["Each charge's spin was chosen at a k-point that splits degenerate levels, and in PBEsol unless another came close there, so a higher one may be the true one. Only its likeliest places were calculated, so a lower one may have been missed. Only the nearest neighbours are listed, so longer bonds may be left out.", "The remaining notes are on the crystal's structure and ground state.", "The gap in r²SCAN is typically 20 to 30% too narrow, by our tests."], "caution": "Some of these results are doubtful; see the notes after them.", "structure": {"cell": {"a": 10.145}, "sites": [["Sr", "24d", 0, 0.25, 0.25], ["Zr", "4a", 0, 0, 0], ["O", "8c", 0.25, 0.25, 0.25], ["O", "24e", 0.211, 0, 0]], "relaxed_in": "r²SCAN", "starting_structure": "a calculated one from the Alexandria database"}, "values": {"host_band_gap_eV": 5.3, "stable_charges": [1, 0, -1, -2], "transition_levels": [{"charges": "+1/0", "above_valence_band_eV": 0.62, "below_conduction_band_eV": 4.68}, {"charges": "0/-1", "above_valence_band_eV": 3.16, "below_conduction_band_eV": 2.14}, {"charges": "-1/-2", "above_valence_band_eV": 3.52, "below_conduction_band_eV": 1.78}]}, "ground_state": {"method": "r²SCAN", "program": "our DFT code", "energy_above_hull_meV_per_atom": 19, "magnetic_order": "none"}, "notes_on_the_results": {"notes": ["Charges from +2 to −2 were calculated, in a supercell of 60 atoms whose images lie 10.1 Å apart. There, at one mean-value k-point, away from Γ, VASP relaxed 16 defect structures with PBEsol, and then, with r²SCAN, the best at each charge that the defect held. A relaxation stops, often at its first step in the second functional, once it is predicted to gain under 4 meV more in the first or 8 meV in the second, and that gain is counted. One that runs out of steps may have up to 50 meV left. The size correction (after Kumagai and Oba) uses a static permittivity of 13.7.", "VASP then ran HSE06 on four of the defect's structures and on the perfect cell, with the atoms held. Those are the states that were stable in r²SCAN or might become so, and the hybrid hasn't tested any other charge. The valence-band top is the perfect cell's highest level, moved by r²SCAN's step from its k-point to the true top, and the gap of 5.3 eV is HSE06's by our DFT code.", "As the Fermi level rises through the gap, the defect's charge goes from +1 to 0, then −1, then −2. (+1/0) lies 0.62 eV above the valence-band top and 4.68 eV below the conduction-band bottom. (0/−1) lies 3.16 eV above the valence-band top and 2.14 eV below the conduction-band bottom. (−1/−2) lies 3.52 eV above the valence-band top and 1.78 eV below the conduction-band bottom.", "Counting from the valence-band top, the study from r²SCAN's energies, in the same gap, has (+1/0) at 0.76 eV; (0/−1) at 2.96 eV; (−1/−2) at 3.50 eV.", "At a charge of −2, it has 3 Sr at 2.31 Å and 3 O at 2.70 Å. At a charge of −1, with one unpaired electron and 79% of the atoms' spin on one O, it has 2 O at 2.35 to 2.52 Å and 2 Sr at 2.42 to 2.78 Å. At a charge of 0, it has 1 O at 1.50 Å. At a charge of +1, with one unpaired electron and 82% of the atoms' spin on two O, it has 1 O at 1.40 Å.", "At a charge of +1, HSE06 leaves a force of 2.4 eV/Å, net of any in the perfect cell, on an atom, so that state might gain up to some tenths of an eV by relaxing.", "In the study in r²SCAN, the last hole at a charge of +1 is bound hardly more deeply, if at all, than one that traps itself in the perfect crystal, which gains 0.62 eV with its self-interaction avoided. So it may belong or pass to the host, and that charge may not be stable. HSE06 often makes so wide a gap too narrow, by a few tenths of an eV or, in the widest, by over 2 eV, so levels may lie further from one edge or both than is given, and one just inside the true gap may be missed."]}, "run_times": {"this_property": ["Our DFT code, r²SCAN single point (15 atoms, 4×4×4 k-mesh): 7 s on 4 vCPUs (Intel Xeon 6975P-C).", "Our DFT code, HSE06 single point with band energies (15 atoms, 3×3×3 k-mesh, bands at 1 k-point): 19 s on 16 vCPUs (AMD EPYC).", "Our DFT code, r²SCAN single point with band energies (15 atoms, 4×4×4 k-mesh, bands at 4 k-points): 6 s on 4 vCPUs (Intel Xeon).", "Our DFT code, r²SCAN DFPT Γ-point phonons, permittivity and Born charges with their ground state (15 atoms, 4×4×4 k-mesh, further k-points of its own for the field's response): 73 s on 4 vCPUs (AMD EPYC 9R45).", "pydefect, finite-size charge corrections, 18 runs: 2 to 3 s each on 4 vCPUs, summing to 37 s.", "Its runs, timed or not, include those on the perfect crystal, and the semilocal search for the defect's structures."]}}